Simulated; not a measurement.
{"formula": "Zr5Ge3", "space_group": "P6_3/mcm", "property": "relaxed structure and ground state", "method": {"name": "LAK", "program": "VASP 6.6.1", "in_general": "The crystal is relaxed with density functional theory in VASP, a plane-wave PAW code, using LAK, a meta-GGA functional, with spin. DFT starts from a learned potential's guess (PET-MAD or PET-OMat) where that lies near the starting structure, and from the starting structure too where the guess goes far. A few collinear magnetic orders are tried wherever a moment survives, and the relaxation keeps the starting symmetry unless such an order lowers it. All this is at 0 K, for perfectly ordered crystals, without zero-point energy, spin–orbit coupling, a Hubbard U or long-range dispersion forces. VASP gives the energies, forces and stresses, and our own optimiser moves the atoms and the cell, with the stress corrected for the finite cutoff."}, "structure": {"cell": {"a": 8.168, "c": 5.694}, "sites": [["Zr", "4d", "1/3", "2/3", 0], ["Zr", "6g", 0.2535, 0, 0.25], ["Ge", "6g", 0.6108, 0, 0.25]], "relaxed_in": "LAK", "starting_structure": "a calculated one from the Materials Project", "before_relaxation": {"space_group": "P6_3/mcm", "cell": {"a": 8.077, "c": 5.62}, "sites": [["Zr", "4d", "1/3", "2/3", 0], ["Zr", "6g", 0.2541, 0, 0.25], ["Ge", "6g", 0.6119, 0, 0.25]]}}, "values": {"volume_Å3_per_atom": 20.56, "density_g_per_cm3": 6.8, "formation_energy_eV_per_atom": -0.811, "band_gap_eV": 0.0, "magnetic_order": "ferromagnetic", "net_spin_moment_μB_per_formula_unit": 0.18, "largest_atomic_spin_moment_μB": 0.06}, "notes_on_the_results": {"notes": ["Relaxed Zr₅Ge₃: space group P6_3/mcm, 16 atoms in the primitive cell, 20.56 Å³ per atom, 6.80 g/cm³", "Neighbours: Zr1 has 8 Zr (2 at 2.85 and 6 at 3.41 Å) and 6 Ge at 2.90 Å. Zr2 has 5 Ge (2 at 2.79, 1 at 2.92 and 2 at 3.06 Å) and 10 Zr (4 at 3.41, 4 at 3.52 and 2 at 3.59 Å). Ge has 9 Zr at 2.79 to 3.06 Å. The shortest Ge–Ge distance is 3.37 Å.", "Formation energy: −0.811 eV per atom, from hcp Zr (space group P6_3/mmc) and Ge (space group Fd-3m).", "Magnetism: undecided, since no order with opposed spins was tried. The results here are for parallel spins, which make it ferromagnetic, with a net moment of 0.18 μB per formula unit (μ₀M = 0.013 T). The moments within atomic spheres, whose radii are about 0.4 of each atom's shortest bond and so grow with it, are Zr1 0.06 μB. DFT often gives a metal weak moments that the real one lacks, so these may not be real.", "This is the lowest state found from two collinear starts. On the structure relaxed from parallel spins, rougher runs with fewer k-points give the states these energies in meV per magnetic atom: parallel, −1.8; no moments, 0. With each relaxed and with the full k-points, the best other state lies 0.6 meV per magnetic atom higher. The atoms that count as magnetic here are 2/5 of the Zr.", "Band gap (LAK): none, so it is a metal. The density of states at the Fermi level, averaged over about 0.1 eV, is 0.42 per eV per atom. Its spin polarisation is 8%, in favour of the majority spin."]}, "run_times": {"this_calculation": ["VASP, LAK single point, 3 runs (16 atoms, light settings): from 6.0 min (96 k-points) to 27 min (36 k-points, spin-polarised) on 4 vCPUs (Intel Xeon), summing to 47 min.", "VASP, LAK single point, 2 runs (16 atoms, 175 k-points): 4.9 min and 8.4 min (spin-polarised) on 16 vCPUs (AMD EPYC).", "The learned potential PET-OMat, finite-difference Hessian to precondition DFT's relaxation, 3 runs (16 atoms): 7 to 21 s each on 4 vCPUs, summing to 44 s.", "VASP, LAK relaxation, 3 runs (16 atoms): from 10 min (96 k-points, 5 steps) to 23 min (96 k-points, spin-polarised, 3 steps) on 16 vCPUs, summing to 45 min.", "VASP, LAK single point with band energies (16 atoms, 175 k-points, bands at 64 k-points, spin-polarised): 21 min on 16 vCPUs (AMD EPYC).", "Together these used 24 vCPU-hours."]}}